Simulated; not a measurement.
{"formula": "Na6OsO6", "space_group": "R-3", "property": "Mössbauer parameters", "of": {"nucleus": "189Os"}, "method": {"name": "r²SCAN", "program": "dft", "known_error": "These runs use the DFT code's usual PAW data, as the ground state did."}, "notes": ["The parameters are for atoms at rest. Velocities are for the γ ray of 36.2 keV. The coupling is eQVzz, for the ground level's tabulated quadrupole moment Q of +860 mb (Stone, IAEA, INDC(NDS)-0833, 2021).", "The hyperfine field rests on the calculated magnetic order, leaves out its orbital and dipolar parts, which can be as large, and isn't given as a value. It has hardly been tested at this nucleus, and may be several times off.", "The isomer shift is against a source of ¹⁸⁹Ir, from the density at the nucleus by a straight line that is fitted to the measured shifts of 5 sites. So few sites, none of them in an alloy, make the known error itself unsure, and three of them are complex ions, which we calculated in salts of our own choice. We haven't compared this nucleus's calculated couplings with measured ones.", "Spin–orbit coupling is left out, which can move the gradients at and beside Os. In our tests it moved some heavy elements' by next to nothing, and Bi's in Bi₂Se₃ by over half.", "The gradients are those of the magnetic state, whose order, uneven filling of the orbitals or slight distortion can give a site a gradient or an asymmetry that the structure's symmetry forbids.", "The gradient at Os depends on how its open d shell is filled, which spin–orbit coupling, left out here, can change. In our tests on four salts of Fe with nearly degenerate d orbitals, the splittings were mostly 1.6 to 3 times too large.", "The remaining notes are on the crystal's structure and ground state.", "The magnetic orders were compared without spin–orbit coupling, which is strong on Os, and can change which is lowest.", "r²SCAN can choose the wrong magnetic order, or give one to a crystal that really has none."], "caution": "The crystal's structure or ground state is in some doubt; see the notes after the results.", "values": {"sites": {"Os": {"isomer_shift_mm_per_s": -0.9, "quadrupole_coupling_mm_per_s": -15.04, "Vzz_1e21_V_per_m2": -21.1, "asymmetry": 0.06, "Vzz_axis": "towards a neighbouring O", "contact_hyperfine_field_T": null}}}, "structure": {"cell": {"a": 8.82, "c": 7.362}, "sites": [["Na", "18f", 0.0471, 0.2609, 0.6695], ["Os", "3a", 0, 0, 0], ["O", "18f", 0.0447, 0.1978, 0.1549]], "relaxed_in": "r²SCAN", "starting_structure": "a calculated one, made by putting other elements into a structure from the Materials Project or the Crystallography Open Database and relaxing it with the learned potential PET-OMat"}, "ground_state": {"method": "r²SCAN", "program": "dft", "energy_above_hull_meV_per_atom": 0, "magnetic_order": "antiferromagnetic"}, "notes_on_the_results": {"notes": ["At Os the calculation gives a contact hyperfine field of size 69.3 T.", "By Löwdin's projections in the DFT code, Os's d orbitals hold 5.60 electrons, and dxy + dx²−y² − (dxz + dyz)/2 − dz² is −0.36, with z along the axis of Vzz. These counts move charge from anions to cations, so they compare only between sites with like neighbours, and to about 0.03 electron. A positive imbalance makes Vzz more positive, but uneven p orbitals, which aren't counted, often outweigh it.", "The remaining notes are on the crystal's structure and ground state.", "In its magnetic order, a distortion strains the crystal by up to 0.4% and shifts atoms by up to 0.03 Å, which is averaged out in the structure that is given.", "Without a U, the gap in r²SCAN of a compound with moments on an open d shell can be several times too narrow."]}, "run_times": {"this_property": ["r²SCAN single point with electric field gradients (26 atoms, 140 k-points, spin-polarised): 37 s on 16 vCPUs (Intel Xeon).", "r²SCAN single point (26 atoms, 140 k-points, spin-polarised): 2.2 min on 16 vCPUs (AMD EPYC).", "Together these used 46 vCPU-minutes."]}}